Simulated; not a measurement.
{"formula": "Sr2Cu3O5", "space_group": "Cmmm", "property": "Raman spectrum", "method": {"name": "harmonic modes at Γ, from force constants by displacements in r²SCAN", "program": "The DFT code, with our own scripts for the modes and their symmetries", "known_error": "In our tests on 11 magnets with a gap, ten of them with a U, half of 62 measured Raman lines were met within 1.2%, and nine in ten within 3.8%."}, "notes": ["Only a few kinds of bond are examined in naming a mode's motion, so it may also stretch others.", "The magnetic order has less symmetry than the atoms, and the modes are averaged over its domains, so any splitting that it causes is left out.", "Scattering by magnons is left out.", "The remaining notes are on the crystal's structure and ground state.", "r²SCAN can choose the wrong magnetic order, or give one to a crystal that really has none."], "caution": "The crystal's structure or ground state is in some doubt; see the notes after the results.", "values": {"lines_allowed_by_symmetry": 12, "strongest_line_cm-1": null, "strongest_line_percent_of_area": null, "strongest_line_efficiency_1e-9_per_cm_per_sr": null, "total_efficiency_1e-9_per_cm_per_sr": null, "lines": [{"frequency_cm-1": 62, "symmetry": "B3g", "kinetic_energy_and_motion": "Sr 51%, Cu 26%, O 22%"}, {"frequency_cm-1": 113, "symmetry": "B1g", "kinetic_energy_and_motion": "Sr 91%"}, {"frequency_cm-1": 141, "symmetry": "B3g", "kinetic_energy_and_motion": "Cu 63%, Sr 36%"}, {"frequency_cm-1": 167, "symmetry": "Ag", "kinetic_energy_and_motion": "Sr 99%"}, {"frequency_cm-1": 194, "symmetry": "B3g", "kinetic_energy_and_motion": "O 93%"}, {"frequency_cm-1": 212, "symmetry": "B3g", "kinetic_energy_and_motion": "O 84%"}, {"frequency_cm-1": 220, "symmetry": "B1g", "kinetic_energy_and_motion": "Cu 83%"}, {"frequency_cm-1": 271, "symmetry": "Ag", "kinetic_energy_and_motion": "Cu 87%"}, {"frequency_cm-1": 316, "symmetry": "B1g", "kinetic_energy_and_motion": "O 93%"}, {"frequency_cm-1": 515, "symmetry": "Ag", "kinetic_energy_and_motion": "O 99%; stretches Cu–O"}, {"frequency_cm-1": 553, "symmetry": "B1g", "kinetic_energy_and_motion": "O 91%; stretches Cu–O"}, {"frequency_cm-1": 584, "symmetry": "Ag", "kinetic_energy_and_motion": "O 88%; stretches Cu–O"}], "optical_modes_by_where_symmetry_allows_them": {"Raman": "4Ag + 4B1g + 4B3g", "infrared": "5B1u + 5B2u + 5B3u"}}, "structure": {"cell": {"a": 3.916, "b": 19.346, "c": 3.473}, "sites": [["Sr", "4i", 0, 0.1017, 0], ["Cu", "2c", 0.5, 0, 0.5], ["Cu", "4j", 0, 0.3009, 0.5], ["O", "2d", 0, 0, 0.5], ["O", "4j", 0, 0.203, 0.5], ["O", "4j", 0, 0.3998, 0.5]], "relaxed_in": "r²SCAN", "starting_structure": "a calculated one from the Materials Project"}, "ground_state": {"method": "r²SCAN", "program": "dft", "energy_above_hull_meV_per_atom": 7, "magnetic_order": "antiferromagnetic"}, "notes_on_the_results": {"notes": ["The lines' areas aren't calculated. The DFT code gives a magnet's only in a GGA, and in PBEsol without a U this one has no gap, or almost none.", "A separate calculation of its harmonic spectrum, by frozen waves, found no imaginary mode at its own wavevectors.", "The remaining notes are on the crystal's structure and ground state.", "Learned potentials relaxed some other structures of this formula and put them higher, and DFT didn't calculate them, so one may still be lower.", "Without a U, the gap in r²SCAN of a compound with moments on an open d shell can be several times too narrow."]}, "run_times": {"this_property": ["r²SCAN finite-difference Γ-point phonons with their ground state (20 atoms, 96 k-points, spin-polarised): 22 min on 16 vCPUs (AMD EPYC).", "PBEsol single point (20 atoms, 36 k-points, spin-polarised): 12 s on 4 vCPUs (AMD EPYC).", "Together these used 5.9 vCPU-hours."]}}